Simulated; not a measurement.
{"formula": "Sr9H14O2", "space_group": "P-3", "property": "spin–orbit splittings at the band edges", "method": {"name": "r²SCAN with spin–orbit coupling", "program": "dft", "known_error": "In our tests on 11 semiconductors with no atom heavier than tellurium, r²SCAN's split-off energies were typically 5% under the measured ones (in Carrier and Wei, arXiv:cond-mat/0403409), while its gaps are usually too narrow, and its spin splittings have had only one test against measurement (Sakano et al., arXiv:1205.3005)."}, "notes": ["The bands, and so the gap, were made self-consistent with spin–orbit coupling, with no atom moved.", "The crystal has an inversion, which with time reversal keeps every level twofold, so no band's spins are split.", "The remaining notes are on the crystal's structure and ground state.", "The gap in r²SCAN is typically 20 to 30% too narrow, by our tests."], "values": {"r²SCAN_gap_without_the_coupling_eV": 3.16, "r²SCAN_gap_with_the_coupling_eV": 3.16, "valence_top_at": "Γ", "conduction_bottom_at": "M", "valence_spin_splitting_meV": 0, "valence_spin_splitting_coefficient_α_eV_Å": 0, "conduction_spin_splitting_meV": 0, "conduction_spin_splitting_coefficient_α_eV_Å": 0}, "structure": {"cell": {"a": 7.24, "c": 10.14}, "sites": [["Sr", "1a", 0, 0, 0], ["Sr", "2d", "1/3", "2/3", 0.0276], ["Sr", "6g", 0.0463, 0.3491, 0.3374], ["O", "2d", "1/3", "2/3", 0.2565], ["H", "2c", 0, 0, 0.2532], ["H", "6g", 0.0339, 0.6825, 0.9097], ["H", "6g", 0.0513, 0.3699, 0.5894]], "relaxed_in": "r²SCAN", "starting_structure": "a calculated one from the Alexandria database"}, "ground_state": {"method": "r²SCAN", "program": "dft", "energy_above_hull_meV_per_atom": 45, "magnetic_order": "none"}, "notes_on_the_results": {"notes": ["Without the coupling, neither edge is a threefold level that lies clear of the other bands, so no split-off energy is given."]}, "run_times": {"this_property": ["r²SCAN+SOC single point with band energies (25 atoms, 24 k-points, with a search for the band edges over many further k-points): 39 s on 16 vCPUs (Intel Xeon)."]}}